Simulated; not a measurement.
{"formula": "LaO", "space_group": "P6_3/m", "property": "relaxed structure and formation energy", "method": {"name": "r²SCAN+rVV10", "program": "dft"}, "notes": ["A learned potential took the relaxation's first steps, and DFT finished it. No distortion of lower symmetry was looked for, except any that an order of spins or orbitals brings, so the crystal may be unstable against one.", "The states at the Fermi level are averaged over about 0.1 eV.", "The formation energy is relative to double hcp La and O₂ molecules.", "Without a U, r²SCAN+rVV10 can turn an insulating oxide or halide with moments into a metal."], "values": {"formation_energy_eV_per_atom": -3.008, "cohesive_energy_eV_per_atom": 6.55, "band_gap_eV": 0.0, "states_at_fermi_level_per_eV_per_atom": 0.36, "unenhanced_sommerfeld_coefficient_mJ_per_K2_per_mol_of_atoms": 0.86, "density_g_per_cm3": 5.15, "volume_Å3_per_atom": 24.95, "magnetic_order": "antiferromagnetic", "kind_of_order_is_decided_in_this_method": false, "net_moment_μB_per_formula_unit": 0.0, "dimensions_of_bonding": 3, "is_polar": false, "nearest_neighbours_Å": {"La–O": 2.36}, "neighbours": {"La": "4 O (2 at 2.36, 1 at 2.41 and 1 at 2.45 Å) and 4 La (2 at 3.72 and 2 at 3.81 Å)", "O": "4 La (2 at 2.36, 1 at 2.41 and 1 at 2.45 Å)"}, "energy_above_hull_meV_per_atom": null}, "measured": ["Measured on LaO (NaCl type, Fm-3m): band gap 0 eV (metallic, no gap)."], "structure": {"cell": {"a": 9.137, "c": 4.142}, "sites": [["La", "6h", 0.1078, 0.4127, 0.25], ["O", "6h", 0.0337, 0.6361, 0.25]], "relaxed_in": "r²SCAN+rVV10", "before_relaxation": {"source": "a calculated one from the Alexandria database", "space_group": "P6_3/m", "cell": {"a": 9.193, "c": 4.157}, "sites": [["La", "6h", 0.1078, 0.4136, 0.25], ["O", "6h", 0.0346, 0.6374, 0.25]]}}, "notes_on_the_results": {"notes": ["Relaxing this order promised next to no gain, so its structure is the one that was relaxed without spin.", "The energy above the hull has no value, since the competing phases weren't searched for spins that no one atom holds, which could lower them too. Nor were the elements, so the formation energy may be too low. The crystal's state without spin lies at least 124 meV per atom above the hull, by our list of measured and predicted phases in the same method, and perhaps much more. Another structure of this formula, one from the Materials Project in space group Fm-3m, lies 124 meV per atom below the crystal's state without spin.", "Through its 4 O, La shares edges with 2 La, and corners with 8 La (La–O–La 103 to 122°).", "The magnetic order is undecided, since the lowest states are too close to rank with confidence. The spin density's absolute value adds up to 0.18 μB per formula unit, and the moments within atomic spheres, without their signs, to 0.01. Before it's relaxed, this state lies 2.0 meV per atom below the one without spin, and 2.1 on a finer k-mesh. Another pattern of the spins is too close in energy to rank, so the pattern is in doubt, and with it the bands near the Fermi level. DFT often gives a metal weak moments that the real one lacks, so this one's may not be real.", "The lowest ferrimagnetic state lies 0.1 meV per atom above this one, with the full k-points and before either is relaxed."], "on_the_method": {"known_error": "On compounds with a large volume per atom in our tests, it missed measured formation enthalpies by 0.06 eV per atom and volumes by 1.7% on average. Its competing phases and elements may have used any of our builds. Put on one zero, their energies agreed within 0.13 meV per atom in nine of ten, but about one magnetic run in fifty ended in another state."}}, "run_times": {"relaxation_and_ground_state": ["The learned potential PET-MAD, first guess at the structure, which DFT may not use (12 atoms): 16 s on 4 vCPUs (AMD EPYC).", "r²SCAN+rVV10 single point, 4 runs (12 atoms): from 8 s (112 k-points, light settings) to 40 s (54 k-points, spin-polarised) on 4 vCPUs (AMD EPYC), summing to 99 s.", "r²SCAN+rVV10 single point (12 atoms, 432 k-points): 9 s on 16 vCPUs (AMD EPYC).", "r²SCAN+rVV10 relaxation (12 atoms, 144 k-points, 6 steps): 11 s on 16 vCPUs (AMD EPYC).", "r²SCAN+rVV10 single point, 15 runs: from 15 s (12 atoms, 128 k-points, light settings) to 8.8 min (24 atoms, 64 k-points, spin-polarised, light settings) on 4 vCPUs (Intel Xeon), summing to 59 min.", "r²SCAN+rVV10 single point, 2 runs (spin-polarised): 2.7 min (24 atoms, 216 k-points) and 8.6 min (12 atoms, 1,024 k-points) on 16 vCPUs (Intel Xeon).", "r²SCAN+rVV10 single point (12 atoms, 432 k-points, spin-polarised): 17 min on 4 vCPUs (Intel Xeon).", "r²SCAN+rVV10 single point (12 atoms, 432 k-points, spin-polarised): 12 min on 16 vCPUs (Intel Xeon).", "r²SCAN+rVV10 single point with band energies (12 atoms, 432 k-points, bands at 120 k-points, spin-polarised): 5.9 min on 4 vCPUs (Intel Xeon).", "Together these used 12 vCPU-hours."]}}